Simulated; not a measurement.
{"formula": "Ni9Zn2Ga", "space_group": "P4/mmm", "property": "electric field gradients and quadrupole couplings", "method": {"name": "r²SCAN", "program": "our DFT code", "known_error": "In our tests on 74 crystals, none a known magnet or with a U, 83 quadrupole couplings lay typically 10% from the measured ones, but small ones can be far off, and in four salts with nearly degenerate d orbitals Fe's Mössbauer splittings were mostly 1.6 to 3 times too large."}, "notes": ["The gradients are for atoms at rest. Vzz is the tensor's principal value of largest size. A coupling is the size of eQVzz/h, for the isotope's tabulated quadrupole moment Q (Stone, IAEA, INDC(NDS)-0833, 2021). A site's number counts its element's sites in the structure's order.", "The gradient at Ni1, Ni2, Ni3 and Ni4 is less sure than the known error says. In our repeats of gradients over 0.3 × 10²¹ V/m² that passed our other checks, our DFT code's and VASP's sizes differed by over a quarter at 17 of 48 sites of Ni and 12 of 44 of Ir, against 4% of all others.", "The gradients are those of the magnetic state, whose order, uneven filling of the orbitals or slight distortion can give a site a gradient or an asymmetry that the structure's symmetry forbids. Where it makes a site's atoms differ, the largest is given. An NQR line leaves out the hyperfine field of that order, which would split it.", "The remaining notes are on the crystal's structure and ground state.", "r²SCAN can give a metal moments that are too large, or that the real one lacks, and can choose the wrong order."], "caution": "Some of these results are doubtful; see the notes after them.", "structure": {"cell": {"a": 3.539, "c": 10.582}, "sites": [["Ni", "1a", 0, 0, 0], ["Ni", "2e", 0, 0.5, 0.5], ["Ni", "2g", 0, 0, 0.3333], ["Ni", "4i", 0, 0.5, 0.1666], ["Zn", "2h", 0.5, 0.5, 0.3337], ["Ga", "1c", 0.5, 0.5, 0]], "relaxed_in": "r²SCAN", "starting_structure": "a calculated one from the Alexandria database"}, "values": {"sites": {"Ni1": {"Vzz_1e21_V_per_m2": -1.67, "asymmetry": 0.0, "isotope": "61Ni", "quadrupole_coupling_size_MHz": 6.54, "highest_NQR_line_MHz": 3.27}, "Ni2": {"Vzz_1e21_V_per_m2": -0.56, "asymmetry": 0.58, "isotope": "61Ni", "quadrupole_coupling_size_MHz": 2.19, "highest_NQR_line_MHz": 1.15}, "Ni3": {"Vzz_1e21_V_per_m2": -0.33, "asymmetry": 0.0, "isotope": "61Ni", "quadrupole_coupling_size_MHz": 1.31, "highest_NQR_line_MHz": 0.656}, "Ni4": {"Vzz_1e21_V_per_m2": -0.95, "asymmetry": 0.06, "isotope": "61Ni", "quadrupole_coupling_size_MHz": 3.72, "highest_NQR_line_MHz": 1.86}, "Zn": {"Vzz_1e21_V_per_m2": 0.17, "asymmetry": 0.0, "isotope": "67Zn", "quadrupole_coupling_size_MHz": 0.488, "highest_NQR_line_MHz": 0.147}, "Ga": {"Vzz_1e21_V_per_m2": -0.35, "asymmetry": 0.0, "Vzz_axis": "along c", "isotope": "69Ga", "quadrupole_coupling_size_MHz": 1.46, "highest_NQR_line_MHz": 0.731}}}, "ground_state": {"method": "r²SCAN", "program": "our DFT code", "energy_above_hull_meV_per_atom": 16, "magnetic_order": "ferromagnetic"}, "notes_on_the_results": {"notes": ["By Löwdin's projections, Ga's p orbital along the axis of Vzz holds 0.94 electrons, and the two across it 0.89 each on average. These counts move charge from anions to cations, so they compare only between sites with like neighbours, and to about 0.03 electron. In our tests an imbalance of under 0.2 electron followed the gradient poorly.", "At Ni1, Ni2, Ni3, Ni4 and Zn, a coarser mesh of k-points may change the gradient by up to a quarter, or by 0.04 × 10²¹ V/m² where it is small."]}, "run_times": {"this_property": ["Our DFT code, r²SCAN single point with electric field gradients, 2 runs (12 atoms, spin-polarised): 38 s (726 k-points) and 93 s (1,352 k-points) on 16 vCPUs (Intel Xeon).", "Our DFT code, r²SCAN single point (12 atoms, 726 k-points, spin-polarised): 51 s on 16 vCPUs (Intel Xeon).", "Together these used 49 vCPU-minutes."]}}